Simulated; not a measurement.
{"formula": "Rb2YGaCl6", "space_group": "R-3", "property": "refractive index and optical absorption", "method": {"name": "r²SCAN+rVV10 by independent particles, moved to HSE06's gap, without excitons, local fields, phonons or spin–orbit coupling", "program": "dft", "known_error": "In our tests on 54 crystals with direct gaps over 1.2 eV, it missed the refractive index measured below the gap by 3% on average, while Abbe numbers were about a quarter too high, and absorption near the edge was often only half the measured."}, "notes": ["The onsets rest on HSE06's gap, which is too narrow in such halides, and leave out excitons, which lower a real edge and so take back part of that error. In our tests on five, that gap lay from 1.5 eV under the measured edge of absorption to 0.3 above it.", "Coordinates of k are in the reciprocal axes of the conventional cell.", "The remaining notes are on the crystal's structure and ground state.", "The gap of a halide in r²SCAN+rVV10 is typically 25 to 35% too narrow, by our tests."], "values": {"refractive_index_at_long_wavelengths": 1.76, "electronic_permittivity": 3.09, "refractive_index_at_589_nm": 1.8, "refractive_index_at_589_nm_by_polarisation": {"across c": 1.81, "along c": 1.78}, "birefringence_at_long_wavelengths": 0.028, "birefringence_at_589_nm": 0.029, "abbe_number": 26, "onset_of_direct_absorption_at_1_per_μm_eV": 4.46, "onset_above_band_gap_eV": 0.04, "onset_of_direct_absorption_at_10_per_μm_eV": 4.67, "direct_absorption_at_589_nm_per_μm": 0, "efficiency_of_an_ideal_solar_cell_0.5_μm_thick_by_direct_absorption_percent": 0.0}, "structure": {"cell": {"a": 7.826, "c": 17.476}, "sites": [["Rb", "6c", 0, 0, 0.2506], ["Y", "3a", 0, 0, 0], ["Ga", "3b", 0, 0, 0.5], ["Cl", "18f", 0.029, 0.4311, 0.752]], "relaxed_in": "r²SCAN+rVV10", "starting_structure": "a calculated one from the Alexandria database"}, "ground_state": {"method": "r²SCAN+rVV10", "program": "dft", "energy_above_hull_meV_per_atom": 82, "magnetic_order": "none"}, "notes_on_the_results": {"notes": ["Every transition is moved up by 0.66 eV, which makes the least direct gap 4.43 eV, as in HSE06. That is also its band gap, to within 0.02 eV.", "The transition across r²SCAN+rVV10's least direct gap, at the zone-boundary point k = (0, 0, 1.5), is weak: its Kane energy 2|p|²/m is 0.39 eV, as a mean over polarisations (0.00 across c and 1.2 along c). The first transition at that point whose mean Kane energy is 1 eV or more lies 0.46 eV higher.", "The polarisations' onsets lie close together: their spread, from where one reaches 1 per μm to where all do, is 0.06 eV.", "Up to 11 eV, the mean ε₂, smoothed by 0.1 eV, has peaks of 2.1 at 5.1 eV, 4.0 at 7.2 eV and 3.3 at 10.2 eV."]}, "run_times": {"this_property": ["HSE06 single point with band energies (10 atoms, 3×3×3 k-mesh, bands at 4 k-points): 22 s on 16 vCPUs (Intel Xeon).", "r²SCAN+rVV10 single point with independent-particle optics (10 atoms, 4×4×4 k-mesh, 102 bands, k·p interpolation between the k-points): 49 s on 4 vCPUs (Intel Xeon).", "r²SCAN+rVV10 single point with independent-particle optics (10 atoms, 4×4×4 k-mesh, 1 k-point for the optics, 32 empty bands): 29 s on 4 vCPUs (Intel Xeon).", "Together these used 11 vCPU-minutes."]}}